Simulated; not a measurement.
{"formula": "MgNb3Co8", "space_group": "P3m1", "property": "relaxed structure and formation energy", "method": {"name": "r²SCAN", "program": "dft", "known_error": "On magnetic metals in our tests, it missed measured formation enthalpies by 0.08 eV per atom and volumes by 2% on average. Its competing phases and elements may have used any of our builds. Put on one zero, their energies agreed within 0.13 meV per atom in nine of ten, but about one magnetic run in fifty ended in another state."}, "notes": ["A learned potential took the relaxation's first steps, and DFT finished it. No distortion of lower symmetry was looked for, except any that an order of spins or orbitals brings, so the crystal may be unstable against one.", "The hull is built from a list of measured and predicted phases of these elements, in the same method. Most of those were relaxed by a learned potential and then loosely by DFT, which in a few left the potential's cell as it was.", "In our tests the cohesive energies of 22 transition metals missed by 0.4 eV per atom on average, and a compound carries its elements' errors in proportion.", "The states at the Fermi level are averaged over about 0.1 eV.", "A label such as Nb1 counts that element's sites, in the structure's order.", "The formation energy is relative to hcp Mg, bcc Nb and ferromagnetic fcc Co (lower in r²SCAN than its usual form).", "Our list of phases has no other structure of this formula, so none was compared.", "r²SCAN puts the magnetic metals Cr, Fe and Co too low in energy beside many of their compounds, so one that has been made can seem unstable, most of all where that element is among its competing phases. In our tests, the formation energies of CoSb, Co₂P, Zr₂Co, HfCo₂, FeGe, FeSi and Cr₃Si lay about 0.1 to 0.2 eV per atom above measured ones, but those of Pt's alloys with Cr or Fe (CrPt₃, FePt, FePt₃ and Fe₃Pt) lay about as far below.", "r²SCAN can give a metal moments that are too large, or that the real one lacks, and can choose the wrong order."], "values": {"formation_energy_eV_per_atom": -0.045, "energy_above_hull_meV_per_atom": 18, "cohesive_energy_eV_per_atom": 4.95, "band_gap_eV": 0.0, "states_at_fermi_level_per_eV_per_atom": 0.98, "unenhanced_sommerfeld_coefficient_mJ_per_K2_per_mol_of_atoms": 2.31, "density_g_per_cm3": 8.24, "volume_Å3_per_atom": 13.01, "magnetic_order": "ferromagnetic", "kind_of_order_is_decided_in_this_method": true, "net_moment_μB_per_formula_unit": 13.53, "dimensions_of_bonding": 3, "is_polar": true, "nearest_neighbours_Å": {"Co–Co": 2.36, "Nb–Co": 2.79, "Mg–Co": 2.8}, "neighbours": {"Mg": "12 Co (3 at 2.80 and 9 at 2.81 Å) and 4 Nb (3 at 2.95 and 1 at 2.99 Å)", "Nb1": "12 Co (3 at 2.79, 3 at 2.80 and 6 at 2.83 Å), 3 Nb at 2.92 Å and 1 Mg at 2.99 Å", "Nb2": "12 Co (6 at 2.80 and 6 at 2.83 Å) and 4 Nb (3 at 2.92 and 1 at 2.93 Å)", "Nb3": "12 Co (6 at 2.79, 3 at 2.82 and 3 at 2.84 Å), 1 Nb at 2.93 Å and 3 Mg at 2.95 Å", "Co1": "6 Co at 2.42 Å and 6 Nb at 2.80 Å [icosahedron]", "Co2": "6 Co at 2.41 Å, 3 Mg at 2.81 Å and 3 Nb at 2.82 Å [icosahedron]", "Co3": "6 Co at 2.36 to 2.43 Å, 4 Nb (1 at 2.80, 2 at 2.83 and 1 at 2.84 Å) and 2 Mg at 2.81 Å [icosahedron]", "Co4": "6 Co at 2.36 to 2.43 Å, 5 Nb (3 at 2.79 and 2 at 2.83 Å) and 1 Mg at 2.80 Å [icosahedron]"}, "lowest_mixture_of_other_formulas": [{"formula": "NbCo", "space_group": "Pm-3m", "share_of_atoms": 0.5, "formation_energy_eV_per_atom": -0.127, "structure_is_from": "the Materials Project"}, {"formula": "Co", "share_of_atoms": 0.417}, {"formula": "Mg", "share_of_atoms": 0.083}], "energy_above_that_mixture_meV_per_atom": 18}, "structure": {"cell": {"a": 4.788, "c": 7.867}, "sites": [["Mg", "1a", 0, 0, 0], ["Nb", "1a", 0, 0, 0.3796], ["Nb", "1b", "1/3", "2/3", 0.4979], ["Nb", "1b", "1/3", "2/3", 0.8707], ["Co", "1c", "2/3", "1/3", 0.4377], ["Co", "1c", "2/3", "1/3", 0.9386], ["Co", "3d", 0.4973, 0.5027, 0.1871], ["Co", "3d", 0.8359, 0.1641, 0.6891]], "relaxed_in": "r²SCAN", "before_relaxation": {"source": "a calculated one from the Alexandria database", "space_group": "P3m1", "cell": {"a": 4.77, "c": 7.769}, "sites": [["Mg", "1a", 0, 0, 0], ["Nb", "1a", 0, 0, 0.3673], ["Nb", "1b", "1/3", "2/3", 0.5118], ["Nb", "1b", "1/3", "2/3", 0.8819], ["Co", "1c", "2/3", "1/3", 0.4466], ["Co", "1c", "2/3", "1/3", 0.9447], ["Co", "3d", 0.4977, 0.5023, 0.1949], ["Co", "3d", 0.8359, 0.1641, 0.6911]]}}, "run_times": {"relaxation_and_ground_state": ["The learned potential PET-OMat, first guess at the structure, which DFT may not use (12 atoms): 9 s on 4 vCPUs (AMD EPYC).", "r²SCAN single point, 10 runs (12 atoms): from 16 s (75 k-points, spin-polarised) to 43 s (320 k-points, spin-polarised, light settings) on 4 vCPUs (AMD EPYC), summing to 4.8 min.", "r²SCAN single point, 16 runs (spin-polarised): from 14 s (12 atoms, 384 k-points, light settings) to 76 s (24 atoms, 256 k-points, light settings) on 16 vCPUs (AMD EPYC), summing to 8.8 min.", "r²SCAN relaxation, 4 runs (spin-polarised): from 20 s (12 atoms, 288 k-points, 6 steps) to 54 s (24 atoms, 144 k-points, 7 steps) on 16 vCPUs (AMD EPYC), summing to 2.5 min.", "r²SCAN single point, with its SCF unconverged (12 atoms, 320 k-points, spin-polarised, light settings): 5.0 min on 4 vCPUs (AMD EPYC).", "r²SCAN single point (12 atoms, 320 k-points, spin-polarised, light settings): 1.9 min on 16 vCPUs (AMD EPYC).", "r²SCAN single point with band energies (12 atoms, 864 k-points, bands at 190 k-points, spin-polarised): 58 s on 16 vCPUs (AMD EPYC).", "Together these used 4.4 vCPU-hours."]}}